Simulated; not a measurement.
{"formula": "Cs2LiYF6", "space_group": "Fm-3m", "property": "spin–orbit splittings at the band edges", "method": {"name": "r²SCAN with spin–orbit coupling", "program": "dft", "known_error": "In our tests on 11 semiconductors with no atom heavier than tellurium, r²SCAN's split-off energies were typically 5% under the measured ones (in Carrier and Wei, arXiv:cond-mat/0403409), while its gaps are usually too narrow, and its spin splittings have had only one test against measurement (Sakano et al., arXiv:1205.3005)."}, "notes": ["The bands, and so the gap, were made self-consistent with spin–orbit coupling, with no atom moved.", "The crystal has an inversion, which with time reversal keeps every level twofold, so no band's spins are split.", "The remaining notes are on the crystal's structure and ground state.", "The gap of a halide in r²SCAN is typically 25 to 35% too narrow, by our tests."], "structure": {"cell": {"a": 8.8}, "sites": [["Cs", "8c", 0.25, 0.25, 0.25], ["Li", "4a", 0, 0, 0], ["Y", "4b", 0.5, 0.5, 0.5], ["F", "24e", 0.2514, 0, 0]], "relaxed_in": "r²SCAN", "starting_structure": "a calculated one from the Materials Project"}, "values": {"r²SCAN_gap_without_the_coupling_eV": 8.52, "r²SCAN_gap_with_the_coupling_eV": 8.44, "valence_top_at": "Γ", "conduction_bottom_at": "Γ", "valence_spin_splitting_meV": 0, "valence_spin_splitting_coefficient_α_eV_Å": 0, "conduction_spin_splitting_meV": 0, "conduction_spin_splitting_coefficient_α_eV_Å": 0}, "ground_state": {"method": "r²SCAN", "program": "dft", "energy_above_hull_meV_per_atom": 31, "magnetic_order": "none"}, "notes_on_the_results": {"notes": ["Without the coupling, neither edge is a threefold level that lies clear of the other bands, so no split-off energy is given."]}, "run_times": {"this_property": ["r²SCAN+SOC single point with band energies (10 atoms, 4×4×4 k-mesh, with a search for the band edges over many further k-points): 8 s on 16 vCPUs (Intel Xeon)."]}}